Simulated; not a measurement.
{"formula": "AlF3", "space_group": "Pm-3m", "property": "elastic stiffness", "method": {"name": "r²SCAN, from the stresses under strains of about 1% with the atoms relaxed, at 0 K", "program": "dft", "known_error": "In our tests of r²SCAN on semiconductors and insulators without moments, the bulk modulus was typically 6% from the measured one (167 crystals), and the shear modulus 4%, mostly too high (57)."}, "notes": ["The constants are the independent ones, in Voigt's notation.", "The first three moduli are a polycrystal's, as Hill's means of Reuss's and Voigt's bounds, and they give the sound speeds and the Debye temperature. The hydrostatic bulk modulus is a single crystal's, in the limit of zero pressure. The minimum conductivity is Cahill's estimate of what vibrations alone would carry in the same solid fully disordered, at high temperature, and isn't the crystal's.", "An elastically stable crystal can still have unstable vibrations.", "The remaining notes are on the crystal's structure and ground state.", "A real form can lie above another if it is made at high pressure or temperature. DFT can also misrank two forms, as r²SCAN puts rutile above anatase, and hcp Co above bcc.", "The gap of a halide in r²SCAN is typically 25 to 35% too narrow, by our tests."], "values": {"bulk_modulus_GPa": 136, "shear_modulus_GPa": 84.4, "young_modulus_GPa": 210, "poisson_ratio": 0.24, "elastically_stable": true, "elastic_constants_GPa": {"C11": 324, "C12": 42.7, "C44": 59.2}, "density_g_per_cm3": 3.0, "hydrostatic_bulk_modulus_GPa": 136, "bulk_modulus_bounds_GPa": [136, 136], "shear_modulus_bounds_GPa": [77.0, 91.8], "universal_anisotropy_index": 0.96, "bulk_over_shear_modulus": 1.62, "young_moduli_along_x_y_z_GPa": [314, 314, 314], "linear_compressibilities_along_x_y_z_per_TPa": [2.44, 2.44, 2.44], "longitudinal_sound_speed_km_per_s": 9.11, "transverse_sound_speed_km_per_s": 5.3, "mean_sound_speed_km_per_s": 5.88, "debye_temperature_K": 773, "minimum_lattice_thermal_conductivity_W_per_m_K": 2.1}, "measured": ["Measured on AlF3 (R-3c): bulk modulus 53.06 GPa (powder, 295 K, diamond-anvil X-ray diffraction).", "Measured on AlF3 (R-3c): density 3.18 g/cm³.", "Measured on AlF3 (R-3c): density 3.197 g/cm³ (293 K).", "Measured on AlF3 (trigonal, R-3c): density 3.1 g/cm³."], "structure": {"cell": {"a": 3.596}, "sites": [["Al", "1a", 0, 0, 0], ["F", "3d", 0.5, 0, 0]], "relaxed_in": "r²SCAN", "starting_structure": "a calculated one from the Materials Project"}, "ground_state": {"method": "r²SCAN", "program": "dft", "energy_above_hull_meV_per_atom": 10, "magnetic_order": "none"}, "notes_on_the_results": {"notes": ["The remaining notes are on the crystal's structure and ground state.", "The crystal lies 10 meV per atom above another structure of this formula, a measured one (COD 1000467) in space group R-3c."]}, "run_times": {"this_property": ["r²SCAN relaxation in a fixed cell for the elastic constants, 2 runs (4 atoms, 500 k-points, 1 step): 5 to 7 s each on 4 vCPUs (AMD EPYC)."]}}